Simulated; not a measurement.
{"formula": "K6SrO4", "space_group": "P6_3mc", "property": "relaxed structure and formation energy", "method": {"name": "r²SCAN", "program": "dft", "known_error": "On oxides and halides in our tests, it missed measured formation enthalpies by 0.07 eV per atom and volumes by 1% on average. Its competing phases and elements may have used any of our builds. Put on one zero, their energies agreed within 0.13 meV per atom in nine of ten, but about one magnetic run in fifty ended in another state."}, "notes": ["A learned potential took the relaxation's first steps, and DFT finished it. No distortion of lower symmetry was looked for, except any that an order of spins or orbitals brings, so the crystal may be unstable against one.", "The hull is built from a list of measured and predicted phases of these elements, in the same method. Most of those were relaxed by a learned potential and then loosely by DFT, which in a few left the potential's cell as it was.", "A label such as K1 counts that element's sites, in the structure's order.", "The formation energy is relative to bcc K, fcc Sr (ferromagnetic in r²SCAN, unlike the real metal; the moments lower that metal by about 8 meV per Sr atom) and O₂ molecules.", "Our list of phases has no other structure of this formula, so none was compared.", "The gap in r²SCAN is typically 20 to 30% too narrow, by our tests."], "structure": {"cell": {"a": 8.909, "c": 6.697}, "sites": [["K", "6c", 0.138, 0.862, 0], ["K", "6c", 0.4626, 0.5374, 0.3219], ["Sr", "2b", "1/3", "2/3", 0.7222], ["O", "2b", "1/3", "2/3", 0.0727], ["O", "6c", 0.1876, 0.8124, 0.604]], "relaxed_in": "r²SCAN", "before_relaxation": {"source": "a guess, made by putting other elements into another crystal's structure, and relaxing or resizing it with learned potentials", "space_group": "P6_3mc", "cell": {"a": 8.908, "c": 6.743}, "sites": [["K", "6c", 0.1364, 0.8636, 0], ["K", "6c", 0.4619, 0.5381, 0.3243], ["Sr", "2b", "1/3", "2/3", 0.7255], ["O", "2b", "1/3", "2/3", 0.0736], ["O", "6c", 0.1882, 0.8118, 0.6058]]}}, "values": {"formation_energy_eV_per_atom": -1.466, "energy_above_hull_meV_per_atom": 30, "cohesive_energy_eV_per_atom": 3.13, "band_gap_eV": 2.49, "gap_is_direct": false, "least_direct_gap_eV": 2.5, "density_g_per_cm3": 2.79, "volume_Å3_per_atom": 20.92, "magnetic_order": "none", "dimensions_of_bonding": 3, "is_polar": true, "nearest_neighbours_Å": {"Sr–O": 2.35, "K–O": 2.6}, "neighbours": {"K1": "4 O (2 at 2.69, 1 at 2.76 and 1 at 3.05 Å) [KO₄, with angles of 83, 102, 109 and 138°]", "K2": "5 O (1 at 2.60, 2 at 2.85 and 2 at 3.17 Å) [KO₅ square pyramid; 1 more O at 3.57 Å]", "Sr": "4 O (1 at 2.35 and 3 at 2.38 Å) [SrO₄ tetrahedron]", "O1": "1 Sr at 2.35 Å and 6 K (3 at 2.60 and 3 at 3.05 Å)", "O2": "1 Sr at 2.38 Å and 7 K at 2.69 to 3.17 Å"}, "shortest_distances_of_other_pairs_Å": {"K–Sr": 3.22, "K–K": 3.31}, "lowest_mixture_of_other_formulas": [{"formula": "K2O", "space_group": "Fm-3m", "share_of_atoms": 0.818, "formation_energy_eV_per_atom": -1.167, "structure_is_from": "the Materials Project"}, {"formula": "SrO", "space_group": "Fm-3m", "share_of_atoms": 0.182, "formation_energy_eV_per_atom": -2.976, "structure_is_from": "the Materials Project"}], "energy_above_that_mixture_meV_per_atom": 30}, "notes_on_the_results": {"notes": ["The relaxed crystal is itself among the listed phases, one built by analogy with a form of K₆MgO₄.", "No moments survive from a start with parallel spins.", "The band gap is indirect, from K to Γ. The least direct gap lies at Γ."]}, "run_times": {"relaxation_and_ground_state": ["The learned potential PET-MAD, first guess at the structure, which DFT may not use (22 atoms): 16 s on 4 vCPUs (Intel Xeon).", "r²SCAN single point, 2 runs (22 atoms): 60 s (150 k-points) and 62 s (36 k-points, spin-polarised) on 4 vCPUs (Intel Xeon).", "r²SCAN relaxation (22 atoms, 36 k-points, 5 steps): 17 s on 16 vCPUs (Intel Xeon).", "r²SCAN single point with band energies (22 atoms, 36 k-points, bands at 40 k-points): 19 s on 16 vCPUs (Intel Xeon).", "r²SCAN single point with band energies (22 atoms, 36 k-points, bands at 12 k-points): 51 s on 4 vCPUs (Intel Xeon).", "Together these used 22 vCPU-minutes."]}}